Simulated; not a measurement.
{"material": "bilayer LuOI", "family": "bilayers of layered halides, oxides and other crystals", "design": {"layer": "LuOI"}, "joint": "bilayer LuOI", "method": "Two layers in vacuum, at 0 K, with their atoms and lattice relaxed in r²SCAN+rVV10 (PAW, 500 eV, and 700 eV for the lattice). They are also pressed up to 1.2 Å closer and relaxed again, and the lower minimum is kept. Stiffnesses are those between the layers' centres of mass, with each plane of atoms free to move as a whole, and that for shear is the mean of two directions. The parted layers keep the joint's lattice. Where a crystal has two unlike gaps that alternate, only one is calculated. Band gaps are found on a k-mesh, where any spin–orbit shift is r²SCAN's, and any shift to HSE06 is interpolated from a mesh that may be coarser. Energies and forces have no spin–orbit coupling or dipole correction. No other stacking, magnetic order or charge-density wave is sought.", "check_against_measurements": {"summary": "The gap was compared with those of 43 bulk crystals (Crystallography Open Database), 36 of them with halogens outermost. On the 40 that gave a value it was 0.02 Å too wide on average, and 0.11 Å off in a change between two of them, against 1.0 Å for predicting none. Only three had gaps under 2 Å, which came out about 0.16 Å too narrow, and without them the error is 0.09 Å against 0.46. All but one had at most 8 atoms in a layer's cell, as only half of the list does. The comparison leaves out hydroxides, which are unchecked, and five layers with pnictogens outermost that had been compared earlier, one of which was 1.1 Å wider than its bulk crystal. The stiffnesses were compared with 13 crystals' each, nearly all from a bulk crystal's elastic constants or vibrations, which needn't be a bilayer's. A change in the shear stiffness was off by a factor of 2.3, against 2.7 for predicting none, and one in the normal stiffness by a factor of 2.6, which is no better than predicting none. Without that same pnictogen the factors are 1.5 and 1.9. The work of separation is unchecked.", "properties": {"gap between the layers": {"bar": "met", "least_change_taken_as_resolved": "0.35 Å"}}, "failed": {"normal stiffness": "an error in a change of 0.96 in the logarithm, against a bar of 0.25 and 0.88 for predicting no change"}}, "start": "The layers began as they lie in a measured crystal, of space group 129 (the Crystallography Open Database's entry 2216822; Zimmermann and Meyer, Acta Crystallographica E, 2007). Their gap began at 3.29 Å. Once relaxed, they were pressed 1.2 Å closer and relaxed again, which led to the same energy, within 0.002 J/m².", "spins": "The calculation has no spin polarisation, since parallel spins didn't lower the energy of one layer, as it began, by over 5 meV a cell.", "k_mesh": [14, 14], "values": {"normal_stiffness_GPa_per_nm": 39.1, "breathing_mode_per_cm": 17.5, "breathing_mode_share_of_rigid_motion": 1.0, "shear_stiffness_GPa_per_nm": 14.2, "shear_modes_per_cm": [10.5, 10.5], "gap_between_outermost_nuclei_angstrom": 3.288, "nearest_atoms": "I–I", "nearest_distance_angstrom": 4.26, "work_of_separation_J_per_m2": 0.268, "rigid_pull_angstrom_and_J_per_m2": [[-0.3585, 0.0391], [-0.1785, 0.0083], [0.0015, 0.0], [0.1815, 0.0062], [0.3615, 0.021], [0.5415, 0.0403], [0.7215, 0.0613], [0.9015, 0.0822], [1.0815, 0.1021]], "one_layer_as_it_lies_in_the_joint": {"method": "HSE06 plus r²SCAN's spin–orbit shift", "band_gap_eV": 4.2}, "bilayer": {"method": "HSE06 plus r²SCAN's spin–orbit shift", "band_gap_eV": 4.14}}, "structure_before_relaxing": {"lattice_angstrom": [[3.859, 0.0, 0.0], [0.0, 3.859, 0.0], [0.0, 0.0, 29.16]], "symbols": ["Lu", "O", "O", "I", "Lu", "I", "Lu", "O", "O", "I", "Lu", "I"], "positions_angstrom": [[1.93, 0.0, 11.052], [0.0, 0.0, 9.986], [1.93, 1.93, 9.986], [0.0, 1.93, 12.933], [0.0, 1.93, 8.919], [1.93, 0.0, 7.038], [1.93, 0.0, 20.241], [0.0, 0.0, 19.174], [1.93, 1.93, 19.174], [0.0, 1.93, 22.122], [0.0, 1.93, 18.108], [1.93, 0.0, 16.227]], "layer": [0, 0, 0, 0, 0, 0, 1, 1, 1, 1, 1, 1]}, "structure": {"lattice_angstrom": [[3.8407, 0.0, 0.0], [0.0, 3.8407, 0.0], [0.0, 0.0, 29.16]], "symbols": ["Lu", "O", "O", "I", "Lu", "I", "Lu", "O", "O", "I", "Lu", "I"], "positions_angstrom": [[1.92, 0.0, 11.055], [0.0, 0.0, 9.992], [1.92, 1.92, 9.992], [0.0, 1.92, 12.935], [0.0, 1.92, 8.928], [1.92, 0.0, 7.044], [1.92, 0.0, 20.23], [0.0, 0.0, 19.167], [1.92, 1.92, 19.167], [0.0, 1.92, 22.115], [0.0, 1.92, 18.103], [1.92, 0.0, 16.223]], "layer": [0, 0, 0, 0, 0, 0, 1, 1, 1, 1, 1, 1]}, "run_times": ["r²SCAN+rVV10 single points (6 atoms): 16 s on 4 vCPUs (AMD EPYC).", "r²SCAN+rVV10 single points (6 atoms): 24 s on 16 vCPUs (Intel Xeon).", "r²SCAN+rVV10 relaxation of the lattice in the DFT code, 2 runs (12 atoms): 86 to 113 s each on 16 vCPUs (AMD EPYC, Intel Xeon).", "r²SCAN+rVV10 relaxation (12 atoms): 9 s on 16 vCPUs (AMD EPYC).", "r²SCAN+rVV10 relaxation, 2 runs (6 atoms): 53 to 54 s each on 4 vCPUs (AMD EPYC).", "r²SCAN+rVV10 single points, 7 runs (12 atoms): 11 to 633 s each on 16 vCPUs (AMD EPYC, Intel Xeon).", "r²SCAN+rVV10 band edges, 4 runs (6 to 12 atoms): 4 to 12 s each on 16 vCPUs (AMD EPYC).", "r²SCAN spin–orbit band edges, 2 runs (6 to 12 atoms): 41 to 72 s each on 16 vCPUs (AMD EPYC).", "HSE06 band edges, 2 runs (6 to 12 atoms): 46 to 87 s each on 16 vCPUs (AMD EPYC)."]}